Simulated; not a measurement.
{"formula": "SnO", "space_group": "Pmn2_1", "property": "point defect", "of": {"defect": "Cl on O's site"}, "method": {"name": "r²SCAN+rVV10 supercell at one k-point, searched from several starting structures in PBEsol, relaxed in VASP, given its energies by single points in our DFT code, corrected for its size, and set against HSE06's band edges", "program": "VASP 6.6.1 for the supercells' structures, with our DFT code for their energies, our DFT code for the band edges and the permittivity, and pydefect 0.10.1 for the correction", "known_error": "Twenty donors' levels were 0.15 eV from measured ones on average, but the seven deeper than 0.1 eV were 0.4 off and the worst 1.4; formation energies were 0.5 eV off for Schottky and Frenkel pairs, nearly all in halides, and a like calculation of neutral oxygen vacancies was 0.8 eV off. All those tests but the oxygen vacancies' had VASP's energies for the supercells, and not our DFT code's. The cells weren't relaxed again in our DFT code, which would usually change the energies only slightly. A capture's relaxation and emission peak are more sensitive to that."}, "notes": ["Charges from +1 to −1 were calculated, in a supercell of 48 atoms whose images lie 9.9 Å apart. There, at one mean-value k-point, away from Γ, VASP relaxed ten defect structures with PBEsol, and then, with r²SCAN+rVV10, the best at each charge that the defect held. A relaxation stops, often at its first step in the second functional, once it is predicted to gain under 4 meV more in the first or 8 meV in the second, and that gain is counted. One that runs out of steps may have up to 50 meV left. The size correction (after Kumagai and Oba) uses a static permittivity of 9.5 to 13.9 by axis.", "Only the nearest neighbours are listed, so longer bonds may be left out.", "The remaining notes are on the crystal's structure and ground state.", "A real form can lie above another if it is made at high pressure or temperature. DFT can also misrank two forms, as r²SCAN puts rutile above anatase, and hcp Co above bcc.", "The gap in r²SCAN+rVV10 is typically 20 to 30% too narrow, by our tests."], "caution": "Some of these results are doubtful; see the notes after them.", "values": {"host_band_gap_eV": 2.08, "stable_charges": [1, -1], "further_charges_may_be_stable": true, "transition_levels": [{"charges": "+1/-1", "above_valence_band_eV": 1.67, "below_conduction_band_eV": 0.42}], "formation_energy_with_fermi_level_at_valence_band_top_eV": {"+1": -0.04, "0": 1.7, "-1": 3.29}, "formation_energy_with_fermi_level_in_mid_gap_eV": 1.0, "growth_for_these_energies": {"favours_the_defect": "most", "chemical_potentials_from_elements_at_0_K_eV": {"Cl": -1.83, "O": -2.93}, "in_equilibrium_with": ["the phases into which the crystal would decompose, in its place", "solid SnO₂ from the Materials Project", "solid SnCl₂ from the Materials Project"]}, "capture_of_a_carrier": {"charge_before": -1, "captures": "hole", "zero_phonon_line_eV": 1.58, "relaxation_energy_eV": 0.56, "mean_phonon_energy_meV": 23, "huang_rhys_factor": null, "classical_barrier_to_nonradiative_capture_eV": 0.48, "emission_peak_if_radiative_eV": 1.03, "emission_width_at_300_K_eV": 0.41}}, "structure": {"cell": {"a": 3.303, "b": 5.757, "c": 4.001}, "sites": [["Sn", "2a", 0, 0.2295, 0], ["O", "2a", 0, 0.8936, 0.2156]], "relaxed_in": "r²SCAN+rVV10", "starting_structure": "a calculated one from the Materials Project"}, "ground_state": {"method": "r²SCAN+rVV10", "program": "our DFT code", "energy_above_hull_meV_per_atom": 130, "magnetic_order": "none"}, "notes_on_the_results": {"notes": ["Aligned by the mean electrostatic potential, HSE06's valence-band top lies 0.27 eV below r²SCAN+rVV10's, and its conduction-band bottom 0.16 eV above r²SCAN+rVV10's, whose gap is 1.65 eV with the supercell's settings. These values leave out spin–orbit coupling, which narrows the ground state's gap by 0.08 eV. Unless it is said below, a deep level stays put while those edges move, so its depth changes by that edge's shift.", "The formation energies and levels are from single points in our DFT code with r²SCAN+rVV10, at the same k-point, on the structures that VASP relaxed: the perfect cell's and the defect's at charges of +1, 0 and −1. The elements' energies are our DFT code's too, as the chemical potentials are. The structures, the spins, the orbitals that decide which states count and the relaxation that follows a capture are VASP's. So are r²SCAN's own gap and band edges above.", "The level (+1/−1) takes more than one electron at once, but there the charge 0 lies 0.08 eV higher, so near that a negative U isn't shown.", "At a charge of +1, it has 3 Sn at 2.61 to 2.79 Å and 4 O at 2.97 to 3.18 Å, where O had 3 Sn at 2.12 Å and 4 O at 2.87 Å, and lies 0.3 Å off the site. At a charge of −1, it has 3 Sn at 2.64 to 3.16 Å and 4 O at 3.04 to 3.10 Å, where O had 3 Sn at 2.12 Å and 4 O at 2.87 Å, and lies 0.3 Å off the site, and one Sn atom has moved 1.6 Å away from the defect's site.", "These energies put the crystal 130 meV per atom above its competing phases of other formulas, so it is taken as level with them, which narrows the chemical potentials' range or fixes them.", "At a charge of −1 the defect can capture a hole from the valence-band top, which frees 1.58 eV. The atoms then move, by 10.9 amu^½ Å in mass-weighted distance, and give 0.56 eV to phonons, so the emission peaks at 1.03 eV. Of that relaxation, 0.12 eV is the correction for the cell's size, mostly for the ions' polarisation beyond it. The motion and its forces are only those within the cell. By the forces that set off that motion, the phonons' mean energy is 23 meV, and so the Huang–Rhys factor is 24. That makes the band 0.27 eV wide at half its height in the cold, and 0.41 eV at 300 K. The two states' parabolas cross 0.48 eV up, which is the classical barrier to capture without light. Any error in HSE06's gap passes into these energies. This capture is at the level (0/−1), 1.58 eV above the valence-band top and 0.50 eV below the conduction-band bottom. That isn't among the levels above, since the state at a charge of 0 misses being stable by 0.08 eV where it comes nearest. In that state, with one unpaired electron and 43% of the atoms' spin on two Sn, it has 3 Sn at 2.61 to 3.00 Å and 4 O at 2.98 to 3.14 Å, where O had 3 Sn at 2.12 Å and 4 O at 2.87 Å, and lies 0.3 Å off the site, and one Sn atom has moved 1.1 Å away from the defect's site. Stiff modes rule the phonons' mean energy, and far softer ones the atoms' motion, so that Huang–Rhys factor can't be trusted. In our tests in GaN, this method's emission peaks were 0.15 to 0.9 eV too low.", "At a charge of −1 the extra electrons spread widely from each of the search's usual starting structures that settled in PBEsol, whose conduction band lies too low. So three distorted starting structures were relaxed again at a k-point where that band lies 0.51 eV higher. The lowest structure that kept those electrons localised was relaxed in r²SCAN+rVV10 at the usual k-point, and kept them there too.", "Cl₂ and O₂ are taken as no richer than at 1000 K and 1 bar, and all else is at 0 K. With the Fermi level less than 0.04 eV above the valence-band top its energy is below zero, so it would form until it had pushed the Fermi level back. No growth is in equilibrium with so unstable a crystal. Its own atoms' chemical potentials are on average 0.13 eV higher than those that are used, and one element's may be many times that, which would shift the formation energies, but not the levels. The supercell's shape and volume were held, and the strain around this Cl reaches its images, so the formation energies may be too high or too low.", "The remaining notes are on the crystal's structure and ground state.", "Another structure of this formula, a measured one (COD 1100021) in space group P4/nmm, lies 91 meV per atom below the crystal."]}, "run_times": {"this_property": ["Our DFT code, r²SCAN single point, 2 runs (4 atoms): 3 s (120 k-points) and 7 s (490 k-points) on 4 vCPUs (Intel Xeon 6975P-C).", "Our DFT code, r²SCAN single point with band energies, 3 runs (4 atoms, 120 k-points): from 3 s (bands at 20 k-points) to 8 s (bands at 151 k-points) on 4 vCPUs, summing to 15 s.", "Our DFT code, HSE06 single point with band energies (4 atoms, 120 k-points, bands at 5 k-points): 32 s on 16 vCPUs (AMD EPYC).", "Our DFT code, r²SCAN single point with band energies (4 atoms, 315 k-points, bands at 4 k-points): 5 s on 4 vCPUs (AMD EPYC).", "Our DFT code, r²SCAN DFPT Γ-point phonons, permittivity and Born charges with their ground state (4 atoms, 180 k-points, further k-points of its own for the field's response): 30 s on 4 vCPUs (Intel Xeon 6975P-C).", "pydefect, finite-size charge corrections, 11 runs: 2 to 4 s each on 4 vCPUs (AMD EPYC), summing to 28 s.", "Our DFT code, r²SCAN+rVV10 single point, 4 runs (48 atoms, 1 k-point): from 21 s to 55 s (spin-polarised) on 4 vCPUs (Intel Xeon), summing to 2.6 min.", "Our DFT code, r²SCAN+rVV10 single point with band energies (4 atoms, 315 k-points, bands at 4 k-points): 9 s on 4 vCPUs (Intel Xeon).", "Its runs, timed or not, include those on the perfect crystal, and any on an element, but not those behind its hull of competing phases."]}}